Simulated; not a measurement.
{"film": "amorphous In–Ga–Zn oxide (In:Ga:Zn = 3:1:2)", "defect": "an oxygen vacancy", "series": "Oxygen vacancies in amorphous In–Ga–Zn oxide (In:Ga:Zn = 3:1:2), from site to site", "method": "Plane-wave PAW DFT in our DFT code, at the one k-point (¼, ¼, ¼) and at the film's own fixed lattice. r²SCAN found the structures, with the middle of a smooth cutoff at 330 eV in the searches and then at 540 eV. HSE06, DD-PBE0 and HISS are single points at those structures, at 510 eV. DD-PBE0 has 1/ε∞ = 0.26 of exact exchange, by the film's calculated ε∞, and HISS is a double range-separated hybrid. An even number of electrons was relaxed without spin, and then tested for a lower magnetic state in r²SCAN, but in the hybrids only at saddles with a narrow gap. \"HSE06, relaxed\" is no single point, but has each structure converged again in HSE06. At each charge DFT relaxed starting structures about the site, and for a full shell that stayed there a learned potential proposed more. The lowest form at the site was taken, which needn't be the lowest in the cell. Where hops were searched, it then settled, step by step, into any lower minimum that it reaches with its electrons kept, either over less than 0.2 eV or, if that minimum is no hop away, by a way no higher than its lowest hop. Values are for the settled form unless they say otherwise. A vacancy lies at that O site of the perfect film which is left over when all O are matched to those by the least movement, so it can move while trapped electrons stay on some of the same metals. An ionised one often settles at another site, and its main level then includes that move. Annealing, which wasn't done, would let an ionised one find lower sites and the glass close up further about it, and so raise its levels. A formation energy has the Fermi level at the conduction edge, counts O from ½O₂ and H from ½H₂ at rest, and has Kumagai and Oba's correction for a charge's images. A level (q/q′) is the Fermi level at which those charges tie. Levels are counted from the same method's conduction edge in the perfect cell, with its atoms at rest, so a negative one is in the gap and a positive one in the band. That edge is at Γ, from a 2×2×2 mesh. Electrons that spread over more than a quarter of the atoms are the band's, and give no value. Atoms' shares and charges, lengths and harmonic wavenumbers are r²SCAN's. A free energy adds the ideal gas and three modes for each atom that comes or goes, and no other change in the film's vibrations or edges. To see whether the glass itself had relaxed, each full shell's form was undone, with any missing O put back in the best of up to 25 holes. A form one hop away wasn't, and may include such a gain. It's the end of one of the lowest few hops, and others may end lower. In, Ga and Zn count as bonded to O within 2.65, 2.35 and 2.5 Å, and to H within 2.45, 2.2 and 2.25. A bond to O is broken or made if it passes that by 0.15 Å on both sides. Coordinates are in Å from the O, the vacant site, the H or the middle of two H.", "film's_making": "The film is modelled by 7 cubic, periodic and stoichiometric cells of 168 atoms, with no surface and no hydrogen of their own. A learned potential cooled each from a melt, at 10 K/ps from 1,900 to 700 K, at no pressure. 1 more of this film's cells was dropped for beginning to crystallise. r²SCAN relaxed the cells to zero pressure, though a cube keeps a shear stress of about 1 GPa, and aged them: it put a vacancy (neutral, and +2) or a proton at each O, or a hydride beside each metal atom, relaxed, undid that and relaxed again, and kept any form that was over 0.04 eV lower with no O–O or metal–metal bond. A wider search can still find lower ones. A sputtered or ALD film isn't made so, and its structure may differ.", "known_errors": "At 34 sites r²SCAN's search was repeated with twice the effort and another seed. Of their 60 forms, 49 kept their energy within 0.05 eV. Seven came out lower, by up to 0.4 eV (about 30% of r²SCAN's gap), and four higher, by up to 0.75. Forms in five compositions were relaxed again in cells eight times as large, in r²SCAN at the lower cutoff and with no new search. Some bare vacancies then gave their electrons to the band, and fell by 0.4 to 1.5 eV (30% of r²SCAN's gap or more), so the small cell can hold forms that a film wouldn't. They were all three neutral ones whose filled level lay within 0.3 eV of the conduction edge, three of 13 from there to 0.7, and seven of nine at +1 within 0.6, but none of 13 deeper forms. With electrons kept at the defect, 39 levels moved by 0.05 eV (root mean square; 4% of that gap), and 81 formation energies by 0.06, but 20 others, in which more than five atoms move over 0.5 Å, by 0.18 (15%). At the same structures, 16 r²SCAN levels differed in VASP by 0.04 eV, and 40 formation energies by 0.07 (root mean squares; 3 and 5% of the gap). From each method's conduction edge, 29 levels lay on average 0.57 eV higher in r²SCAN than in the RPA with G₀W₀'s edge, and 0.40 higher in HSE06 (19 and 14% of G₀W₀'s gap). DD-PBE0's and HISS's differed from the RPA's by 2 and 5% of it (root mean squares), though their gaps are 17% wider. Where the ionised vacancy barely stays at its site, how far it settles depends on the search. ", "lab_check": "We found no measured thermodynamic level or formation energy of this defect in an amorphous film, so those and their trends with composition are unchecked. In crystalline ZnO, each method makes the vacancy deep, with no stable +1 charge, as is observed. Its filled level's depth there was 32% (1.0 eV) less than its absorption peak's energy in HSE06, which misses our bar of 0.8 eV, and 9 to 11% less in DD-PBE0 and HISS. With no bar set, 53 neutral vacancies' filled levels in amorphous InGaZnO₄ were compared with the mean optical depths of states in two sorts of transistor, which were put down to vacancies only by comparison with DFT. On average HSE06's were 17 and 31% too shallow, DD-PBE0's 36 and 13% too deep, and HISS's within 15%. HSE06's gap of amorphous InGaZnO₄ is 21% under measured ones, and DD-PBE0's and HISS's are 8 to 9% over.", "cell": {"atoms": "In36 Ga12 Zn24 O96", "side_Å": 12.97, "film's_density_g/cm³": 6.19}, "site": "cell 1, site 120 (In2Zn2), an O that was chosen at random, apart from its cell's others", "that_O_in_the_perfect_film": {"its_metals_(and_how_many_O_each_has)": "Zn at 1.96 Å (4 O), Zn at 2.05 Å (4 O), In at 2.11 Å (5 O), In at 2.31 Å (6 O)", "Bader_charge_e": -1.3, "electron's_potential_energy_over_the_mean_at_O_eV": 0.18, "atoms_within_3.5_Å_xyz": "O 0.00 0.00 0.00; Zn -0.41 -1.54 1.15; Zn -1.87 0.07 -0.83; In 1.55 0.64 -1.29; In -0.51 2.03 0.99; O -2.43 1.17 0.64; O 1.20 2.55 -0.18; O 0.67 -0.75 -2.69; O -1.82 -1.73 -1.44; O 0.18 1.11 2.70; In -0.05 -2.73 -1.55; O 0.84 -1.43 2.70; O 2.87 0.66 1.39; Ga 1.78 0.18 2.79; O -2.05 -1.41 2.25; O -1.90 1.45 -2.39; O -0.24 -3.44 0.50"}, "cell's_gap_eV": {"r²SCAN": 0.98, "HSE06": 2.08, "DD-PBE0": 2.86, "HISS": 2.97, "HSE06, relaxed": 2.13}, "calculated_static_permittivity_in_the_correction": 13.9, "charges": [{"charge": "+2", "starting_structures": "29", "film's_change": {"furthest_move": "O by 1.02 Å", "move_over_0.5_Å": "2 O and 2 Zn", "bonds_broken": "1 In–O", "bonds_made": "3 Zn–O"}, "atoms_within_3.5_Å_xyz": "O -1.75 0.47 0.91; Zn -0.92 -1.58 1.13; In 1.74 0.77 -1.40; O -1.61 -1.67 -0.86; In -0.57 2.17 1.14; Zn -2.38 0.14 -0.88; O 1.07 2.39 -0.21; O 0.68 -0.68 -2.47; O 0.67 -1.35 2.49; O 0.46 1.36 2.69; O 2.81 0.61 1.27; In 0.02 -2.84 -1.41; Ga 1.81 0.14 2.76; O -1.88 1.48 -2.41; Zn -0.72 0.31 -3.36", "formation_energy_eV": {"r²SCAN": 2.61, "HSE06": 2.76, "DD-PBE0": 3.48, "HISS": 3.9, "HSE06, relaxed": 2.81}, "of_which_the_images'_correction_in_r²SCAN_eV": 0.39, "a_lower_form_one_hop_away": {"hop": "the vacancy moves", "barrier_in_r²SCAN_eV": 0.29, "formation_energy_eV": {"r²SCAN": 1.67, "HSE06": 1.79, "DD-PBE0": 2.49, "HISS": 2.79, "HSE06, relaxed": 1.83}}}, {"charge": "+1", "starting_structures": "3, of which 3 gave electrons to the conduction band", "no_form": "r²SCAN found none here, and the hybrids weren't tried."}, {"charge": "0", "starting_structures": "36, of which 20 gave electrons to the conduction band", "trapped_electrons": {"of_the_highest_filled_level": "In with 4 O has 18% (and gains 0.59 e), Zn with 3 O has 13% (and gains 0.34 e)", "closest_of_those_metals": "In–Zn at 2.88 Å, against 3.49 in the perfect film"}, "film's_change": {"furthest_move": "O by 0.72 Å", "move_over_0.5_Å": "1 O", "bonds_made": "1 Zn–O"}, "atoms_within_3.5_Å_xyz": "Zn -1.44 0.26 -0.86; In 1.38 0.63 -1.29; Zn -0.74 -1.83 1.14; O -1.55 -1.70 -0.78; In -0.54 2.20 1.11; O -2.31 1.13 0.63; O 1.14 2.62 -0.08; O 0.11 1.07 2.69; O 0.56 -0.93 -2.72; O 0.71 -1.46 2.51; O 2.80 0.64 1.39; In 0.05 -2.84 -1.51; Ga 1.71 0.13 2.77; O -1.91 1.46 -2.45; O 3.29 -0.24 -1.11", "trapped_electrons'_Kohn–Sham_level_eV": {"r²SCAN": -0.09, "HSE06": -0.5, "DD-PBE0": -1.18, "HISS": -0.84, "HSE06, relaxed": -0.73}, "formation_energy_eV": {"r²SCAN": 3.62, "HSE06": 3.36, "DD-PBE0": 3.41, "HISS": 3.85, "HSE06, relaxed": 3.34}}], "level_(+2/0)_from_the_conduction_edge_eV": {"r²SCAN": 0.5, "HSE06": 0.3, "DD-PBE0": -0.03, "HISS": -0.02, "HSE06, relaxed": 0.27}, "that_level_with_the_lower_forms_one_hop_away_eV": {"r²SCAN": 0.97, "HSE06": 0.79, "DD-PBE0": 0.46, "HISS": 0.53, "HSE06, relaxed": 0.76}, "stable_charge_at_the_conduction_edge,_before_any_hop": {"r²SCAN": "+2", "HSE06": "+2", "DD-PBE0": "0", "HISS": "0", "HSE06, relaxed": "+2"}, "those_methods_agree_on_it": false, "notes": ["At charge 0, in r²SCAN, the highest filled level lies over the conduction edge or within 0.3 eV of it, so in a larger cell the band may take its electrons.", "At charge 0, r²SCAN's search found a way under 0.2 eV high on which it gives electrons to the conduction band.", "In DD-PBE0 and HISS, the other charge is the stable one after that hop."], "note_on_the_runs": "A run of rough relaxations has up to four, with the time of all and the steps of the longest.", "run_times": ["rough r²SCAN relaxations of a search, in our DFT code, 29 runs (167 to 168 atoms): 79 to 824 s each on 8 vCPUs (AMD EPYC, Intel Xeon).", "relaxations with a learned potential, and not DFT, 2 runs (167 atoms): 7 s each on one shared H100.", "r²SCAN relaxation and single point, in our DFT code, 2 runs (167 atoms): 225 to 236 s each on 8 vCPUs (AMD EPYC).", "single points in HSE06, DD-PBE0, HISS, with the search for lower states, in our DFT code, 3 runs (167 to 168 atoms): 37 to 55 s each on one H200.", "HSE06 relaxation and single point, in our DFT code, 3 runs (167 to 168 atoms): 23 to 24 s each on one H200.", "the molecule O₂ in each method, in our DFT code (2 atoms): 46 s on one H200.", "r²SCAN force constants by finite differences, in our DFT code (168 atoms): 242 s on 8 vCPUs (AMD EPYC).", "rough r²SCAN relaxations of a search, in our DFT code (168 atoms): 13 s on one H200.", "r²SCAN relaxation and single point, in our DFT code (168 atoms): 13 s on one H200.", "single points in r²SCAN, HSE06, DD-PBE0, HISS, with the search for lower states, in our DFT code (168 atoms): 118 s on one H200.", "single points in HSE06, with the search for lower states, in our DFT code (168 atoms): 37 s on one H200."]}